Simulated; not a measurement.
{"formula": "Ti2IBr3", "space_group": "Pmn2_1", "property": "effective masses", "method": {"name": "r²SCAN+U+rVV10 without spin–orbit coupling or phonons, as the bare bands' conductivity masses, averaged over each edge's carriers at 300 K", "program": "The DFT code and BoltzTraP2 26.3.1"}, "notes": ["The layers lie in the ab plane.", "A carrier's mass is the harmonic mean over directions.", "The distance to the next band is the least at one k-point, among the states within 0.1 eV of the edge.", "The masses are averaged over magnetic domains.", "Spin–orbit coupling on its heavy atoms can change the masses markedly.", "The moments are held in their order, which a real crystal may have lost at 300 K. Another order, even of nearly the same energy, can halve or double a heavy mass.", "Values are capped at 50 mₑ. A heavier mass is only rough, and the interpolation's noise can make it far too light.", "These masses can depend strongly on the U, and with the same U two codes differed by a quarter in one of our tests. Real carriers in such a crystal may hop as small polarons, which are left out.", "The remaining notes are on the crystal's structure and ground state.", "In our tests on five chlorides and bromides, the gap in r²SCAN with a U was up to 1.5 eV too narrow.", "r²SCAN+U+rVV10 can choose the wrong magnetic order, or give one to a crystal that really has none."], "caution": "Some of these results are doubtful; see the notes after them.", "structure": {"cell": {"a": 3.977, "b": 6.868, "c": 12.925}, "sites": [["Ti", "2a", 0, -0.0864, -0.0022], ["Ti", "2a", 0, 0.5801, 0.5], ["I", "2a", 0, 0.9181, 0.6344], ["Br", "2a", 0, 0.2517, 0.3832], ["Br", "2a", 0, 0.251, 0.8857], ["Br", "2a", 0, 0.5849, 0.1149]], "relaxed_in": "r²SCAN+U+rVV10 (U = 1.4 eV on Ti)", "starting_structure": "a calculated one from the Open Quantum Materials Database"}, "values": {"electron_mass_mₑ": 4.4, "electron_masses_by_direction_mₑ": {"along a": 2.8, "along b": 3.8, "along c": 18}, "electron_mass_within_layers_mₑ": 3.2, "electron_density_of_states_mass_mₑ": 3.7, "effective_density_of_conduction_states_at_300_K_per_cm3": 1.8e+20, "distance_to_the_next_conduction_band_of_its_spin_eV": 0.0, "hole_mass_mₑ": 11, "hole_masses_by_direction_mₑ": {"along b": 6.8, "along a": 9.3, "along c": "over 50"}, "hole_mass_within_layers_mₑ": 7.8, "hole_density_of_states_mass_mₑ": 16, "effective_density_of_valence_states_at_300_K_per_cm3": 1.5e+21, "distance_to_the_next_valence_band_of_its_spin_eV": 0.0}, "ground_state": {"method": "r²SCAN+U+rVV10", "program": "dft", "energy_above_hull_meV_per_atom": 11, "magnetic_order": "antiferromagnetic"}, "notes_on_the_results": {"notes": ["Holes: 6.79 mₑ along b, 9.31 along a and 65 along c, with a harmonic mean of 11.1. Within the layers the mass runs from 6.79 mₑ along b to 9.31 along a, with a harmonic mean of 7.85. Their density-of-states mass, with all bands and valleys, is 15.6 mₑ. At the edge's own wavevector, the next band of its spin lies 0.01 eV lower. Among the states within 0.1 eV of the edge, that vertical distance falls to zero.", "The magnetic cell is twice as large as the crystal's primitive cell. That folds the bands, so the next band can be the same one, brought from another wavevector.", "The remaining notes are on the crystal's structure and ground state.", "The crystal's relaxation moved far from the starting structure."], "on_the_method": {"known_error": "We have no test on magnets or on bands as narrow as its electrons' and holes', whose masses depend strongly on the functional and the U, and whose real carriers often hop as small polarons."}}, "run_times": {"this_property": ["r²SCAN+U+rVV10 single point with band energies, 5 runs (24 atoms, 60 k-points, spin-polarised): from 57 s (bands at 32 k-points) to 13 min (bands at 320 k-points) on 16 vCPUs (Intel Xeon), summing to 35 min.", "BoltzTraP2, band interpolation and Boltzmann transport (24 atoms, 24 bands, 364 irreducible k-points): 7 s on 4 vCPUs (AMD EPYC).", "Together these used 9.3 vCPU-hours."]}}